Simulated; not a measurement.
{"formula": "Gd2Zr2O7", "space_group": "P2_1/c", "property": "relaxed structure and formation energy", "method": {"name": "r²SCAN", "program": "dft", "known_error": "On oxides and halides in our tests, it missed measured formation enthalpies by 0.07 eV per atom and volumes by 1% on average. Its competing phases and elements may have used any of our builds. Put on one zero, their energies agreed within 0.13 meV per atom in nine of ten, but about one magnetic run in fifty ended in another state."}, "notes": ["DFT took every step of the relaxation. No distortion of lower symmetry was looked for, except any that an order of spins or orbitals brings, so the crystal may be unstable against one.", "The hull is built from a list of measured and predicted phases of these elements, in the same method. Most of those were relaxed by a learned potential and then loosely by DFT, which in a few left the potential's cell as it was.", "In our tests the cohesive energies of 22 transition metals missed by 0.4 eV per atom on average, and a compound carries its elements' errors in proportion.", "A label such as Gd1 counts that element's sites, in the structure's order.", "The formation energy is relative to ferromagnetic hcp Gd, ω-Zr (lower in r²SCAN than its usual form) and O₂ molecules.", "The gap in r²SCAN is typically 20 to 30% too narrow, by our tests.", "r²SCAN can choose the wrong magnetic order, or give one to a crystal that really has none."], "caution": "Some of these results are doubtful; see the notes after them.", "structure": {"cell": {"a": 7.233, "b": 6.779, "c": 12.784, "beta": 105.23}, "sites": [["Gd", "4e", 0.0299, 0.0926, 0.3591], ["Gd", "4e", 0.1796, 0.138, 0.1111], ["Zr", "4e", 0.307, 0.5888, 0.3884], ["Zr", "4e", 0.4414, 0.6084, 0.1066], ["O", "4e", 0.0654, 0.7366, 0.8286], ["O", "4e", 0.0872, 0.0854, 0.9212], ["O", "4e", 0.1812, 0.0518, 0.5425], ["O", "4e", 0.2976, 0.1406, 0.2951], ["O", "4e", 0.3107, 0.5959, 0.232], ["O", "4e", 0.4088, 0.5796, 0.5759], ["O", "4e", 0.453, 0.6592, 0.9394]], "relaxed_in": "r²SCAN", "before_relaxation": {"source": "a calculated one from the Materials Project", "space_group": "P2_1/c", "cell": {"a": 7.509, "b": 6.986, "c": 12.177, "beta": 98.7}, "sites": [["Gd", "4e", 0.0246, 0.11, 0.3613], ["Gd", "4e", 0.2459, 0.1794, 0.113], ["Zr", "4e", 0.251, 0.6416, 0.3984], ["Zr", "4e", 0.4475, 0.6124, 0.1138], ["O", "4e", 0.0236, 0.729, 0.8253], ["O", "4e", 0.1224, 0.1032, 0.9318], ["O", "4e", 0.1874, 0.001, 0.5288], ["O", "4e", 0.3023, 0.1068, 0.2971], ["O", "4e", 0.3131, 0.561, 0.2479], ["O", "4e", 0.3393, 0.6188, 0.5763], ["O", "4e", 0.4931, 0.68, 0.9359]]}}, "values": {"formation_energy_eV_per_atom": -3.667, "energy_above_hull_meV_per_atom": 98, "cohesive_energy_eV_per_atom": 7.24, "band_gap_eV": 4.31, "gap_is_direct": false, "least_direct_gap_eV": 4.35, "density_g_per_cm3": 6.69, "volume_Å3_per_atom": 13.75, "magnetic_order": "ferrimagnetic", "kind_of_order_is_decided_in_this_method": false, "net_moment_μB_per_formula_unit": 0.0, "dimensions_of_bonding": 3, "is_polar": false, "nearest_neighbours_Å": {"Zr–O": 1.99, "Gd–O": 2.27}, "neighbours": {"Gd1": "7 O at 2.29 to 2.59 Å [1 more O at 3.42 Å]", "Gd2": "6 O at 2.27 to 2.40 Å [1 more O at 3.21 Å]", "Zr1": "6 O at 2.01 to 2.32 Å", "Zr2": "6 O at 1.99 to 2.19 Å", "O1": "1 Zr at 2.08 Å and 3 Gd (1 at 2.27, 1 at 2.29 and 1 at 2.59 Å)", "O2 and O3": "1 Zr at 2.11 to 2.14 Å and 3 Gd at 2.28 to 2.43 Å", "O4": "1 Zr at 1.99 Å and 2 Gd at 2.28 and 2.31 Å", "O5": "2 Zr at 2.01 and 2.07 Å (155° apart) and 1 Gd at 2.43 Å", "O6": "3 Zr (1 at 2.15, 1 at 2.29 and 1 at 2.32 Å) and 1 Gd at 2.35 Å", "O7": "3 Zr (1 at 2.02, 1 at 2.11 and 1 at 2.19 Å)"}, "shortest_distances_of_other_pairs_Å": {"Zr–Zr": 3.39, "Gd–Zr": 3.45, "Gd–Gd": 3.5}, "lowest_mixture_of_other_formulas": [{"formula": "Gd4Zr3O12", "space_group": "P-1", "share_of_atoms": 0.864, "formation_energy_eV_per_atom": -3.768, "structure_is_by_analogy": true}, {"formula": "ZrO2", "space_group": "P2_1/c", "share_of_atoms": 0.136, "formation_energy_eV_per_atom": -3.742, "structure_is_from": "the Materials Project"}], "energy_above_that_mixture_meV_per_atom": 98}, "notes_on_the_results": {"notes": ["The crystal's relaxation moved far from the starting structure.", "Through its 7 O, Gd1 shares edges with 4 Gd and 2 Zr, and corners with 3 Gd and 4 Zr. Through its 6 O, Gd2 shares edges with 4 Gd and 2 Zr, and corners with 1 Gd (Gd–O–Gd 118°) and 4 Zr. Through its 6 O, Zr1 shares edges with 3 Gd and 2 Zr, and corners with 3 Gd and 3 Zr (Zr–O–Zr 114 to 155°). Through its 6 O, Zr2 shares edges with 1 Gd and 2 Zr, and corners with 5 Gd and 3 Zr (Zr–O–Zr 114 to 155°).", "Started from a learned potential's guess instead, DFT ends with 44 of the 44 atoms over 0.15 Å from the places that are given, by up to 0.85 Å for O, in a cell that is strained by up to 9%. That is 666 meV higher for all 44 atoms together, or 15 meV per atom.", "Another structure of this formula, one from the Materials Project in space group Fd-3m, lies 79 meV per atom below the crystal. That structure has a formation energy of −3.746 eV per atom and 13.4 Å³ per atom, and is listed with 22 atoms in its primitive cell. On its own mesh of k-points, that structure's gap is 3.6 eV in r²SCAN (a full calculation may find another magnetic order, and a gap that differs by about 1 eV).", "The magnetic order is undecided, since the lowest states are too close to rank with confidence. Its opposed Gd moments are equal, as in an antiferromagnet, and it counts as ferrimagnetic only because no symmetry relates their sites.", "The band gap is indirect, from a point near k = (0.25, 0, 0) to a point near k = (0.5, 0.29, −0.02). Both edges of the gap belong to the spin of the positive moments. The least direct gap within one spin lies at a point near k = (0.35, 0.25, −0.17). Here k is in the reciprocal axes of the conventional cell."]}, "run_times": {"relaxation_and_ground_state": ["The learned potential PET-OMat, first guess at the structure, which DFT may not use (44 atoms): 9 s on 4 vCPUs (Intel Xeon).", "r²SCAN single point, 121 runs (spin-polarised): from 8 s (44 atoms, 18 k-points, light settings) to 4.0 min (88 atoms, 32 k-points) on 16 vCPUs, summing to 74 min.", "r²SCAN relaxation, 4 runs (44 atoms, spin-polarised): from 25 s (12 k-points, 2 steps) to 95 s (18 k-points, 8 steps) on 16 vCPUs, summing to 4.0 min.", "r²SCAN single point with band energies, 3 runs (44 atoms, 72 k-points, spin-polarised): from 2.6 min (bands at 70 k-points) to 4.8 min (bands at 30 k-points) on 16 vCPUs (Intel Xeon), summing to 12 min.", "Together these used 24 vCPU-hours."]}}